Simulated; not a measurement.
{"formula": "YIr3Ga2", "space_group": "P6/mmm", "property": "surface energy and work function", "of": {"face": "(1 1 -2 1)", "termination": "half a plane of Ir, with YIr2Ga2 at 1.12 Å beneath it as cut"}, "method": {"name": "r²SCAN on a slab", "program": "dft", "known_error": "In our r²SCAN tests, work functions were 0.2 eV too low on average and up to 0.7 (37 faces of 16 crystals), and five elements' mean surface energies within 21% of measurement; compounds' are untested."}, "notes": ["The surface stress is rough: in our test on one face of a metal, it went from 0.8 to 1.9 N/m with the mesh and the thickness.", "The cut leaves half of one plane on each side, and a face that ends in a whole plane can have very different values.", "The slab is bare and stoichiometric. A learned potential (PET-OMat) chose its cut and starting positions, from which r²SCAN relaxed it, with its middle held. A reconstruction may have been missed, and no other thickness was tried.", "The values leave out spin–orbit coupling."], "values": {"surface_energy_J_per_m2": 1.66, "work_function_eV": 4.63, "tensile_surface_stress_averaged_over_directions_N_per_m": 2.0, "outer_atoms_move_out_from_slab_middle_A": {"Ir": -0.49}}, "structure": {"cell": {"a": 5.535, "c": 3.852}, "sites": [["Y", "1a", 0, 0, 0], ["Ir", "3g", 0.5, 0, 0.5], ["Ga", "2c", "1/3", "2/3", 0]], "relaxed_in": "r²SCAN", "starting_structure": "a calculated one from the Alexandria database", "slab": {"atoms": 60, "thickness_A": 11.2, "surface_cell": {"a": 9.49, "b": 9.59, "gamma": 90.0}}}, "ground_state": {"method": "r²SCAN", "program": "dft", "energy_above_hull_meV_per_atom": 17, "magnetic_order": "none"}, "notes_on_the_results": {"notes": ["The cut breaks 17.6 Y–Ir (3.37 Å), 13.2 Ir–Ga (2.50 Å), 8.8 Ir–Ir (2.77 Å), 8.8 Y–Ga (3.20 Å) and 2.2 Y–Y (3.85 Å) bonds per nm², for the two new faces together.", "Another cut of this face gives 1.7 J/m², as the mean of its two sides."]}, "run_times": {"this_property": ["The learned potential PET-OMat, first guess at the structure, which DFT may not use (6 atoms): 10 s on 4 vCPUs (AMD EPYC).", "The learned potential PET-OMat, screening and relaxations of candidate slabs, 3 runs (at most 112 atoms): from 48 s (1 face) to 5.0 min (11 faces) on 16 vCPUs, summing to 6.6 min.", "r²SCAN relaxation in a fixed cell, 6 runs (cell with vacuum): from 11 s (24 atoms, 49 k-points, 4 steps) to 4.3 min (60 atoms, 16 k-points, 8 steps) on 16 vCPUs, summing to 8.2 min.", "r²SCAN single point, 9 runs: from 32 s (24 atoms, 100 k-points, cell with vacuum) to 3.1 min (48 atoms, 60 k-points, cell with vacuum) on 16 vCPUs, summing to 11 min.", "r²SCAN single point, 3 runs (6 atoms): from 21 s (1,700 k-points) to 88 s (2,349 k-points) on 4 vCPUs (Intel Xeon), summing to 3.1 min.", "Together these used 7.0 vCPU-hours.", "These runs were for 6 cuts of its faces together."]}}